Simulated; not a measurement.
{"formula": "Ti2Rh9Sn", "space_group": "P4/mmm", "property": "electric field gradients and quadrupole couplings", "method": {"name": "r²SCAN", "program": "dft", "known_error": "In our tests on 74 crystals, 83 quadrupole couplings of various elements lay typically 10% from the measured ones, and within 25% four times in five, though small ones can be far off."}, "notes": ["The gradients are for atoms at rest. Vzz is the tensor's principal value of largest size. A coupling is the size of eQVzz/h, for the isotope's tabulated quadrupole moment Q (Stone, IAEA, INDC(NDS)-0833, 2021). A site's number counts its element's sites in the structure's order.", "Spin–orbit coupling is left out, which can move the gradients at and beside Sn. In our tests it moved some heavy elements' by next to nothing, and Bi's in Bi₂Se₃ by over half."], "caution": "Some of these results are doubtful; see the notes after them.", "values": {"sites": {"Ti": {"Vzz_1e21_V_per_m2": -0.08, "asymmetry": 0.0, "Vzz_axis": "along c", "isotope": "49Ti", "quadrupole_coupling_size_MHz": 0.477, "highest_NQR_line_MHz": 0.102}, "Rh1": {"Vzz_1e21_V_per_m2": -3.24, "asymmetry": 0.0}, "Rh2": {"Vzz_1e21_V_per_m2": -3.71, "asymmetry": 0.17}, "Rh3": {"Vzz_1e21_V_per_m2": -4.4, "asymmetry": 0.0}, "Rh4": {"Vzz_1e21_V_per_m2": -3.72, "asymmetry": 0.06}, "Sn": {"Vzz_1e21_V_per_m2": 2.98, "asymmetry": 0.0}}}, "structure": {"cell": {"a": 3.855, "c": 11.58}, "sites": [["Ti", "2g", 0, 0, 0.3329], ["Rh", "1c", 0.5, 0.5, 0], ["Rh", "2e", 0, 0.5, 0.5], ["Rh", "2h", 0.5, 0.5, 0.3375], ["Rh", "4i", 0, 0.5, 0.1755], ["Sn", "1a", 0, 0, 0]], "relaxed_in": "r²SCAN", "starting_structure": "a guess, made by putting other elements into another crystal's structure, and relaxing or resizing it with learned potentials"}, "ground_state": {"method": "r²SCAN", "program": "dft", "energy_above_hull_meV_per_atom": 0, "magnetic_order": "none"}, "notes_on_the_results": {"notes": ["At Ti, a coarser mesh of k-points changes the gradient by 36%.", "At Rh1, Rh2, Rh3, Rh4 and Sn, a coarser mesh of k-points may change the gradient by up to a quarter, or by 0.04 × 10²¹ V/m² where it is small."]}, "run_times": {"this_property": ["r²SCAN single point with electric field gradients (12 atoms, 1,152 k-points): 17 s on 16 vCPUs (AMD EPYC).", "r²SCAN single point with electric field gradients (12 atoms, 486 k-points): 25 s on 4 vCPUs (AMD EPYC).", "Together these used 6.2 vCPU-minutes."]}}